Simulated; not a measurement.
{"formula": "Ca5Sn3", "space_group": "I4/mcm", "property": "relaxed structure and formation energy", "method": {"name": "r²SCAN", "program": "dft", "known_error": "On alloys and other crystals with few anions or none in our tests, it missed measured formation enthalpies by 0.05 eV per atom and volumes by 1.5% on average. Its competing phases and elements may have used any of our builds. Put on one zero, their energies agreed within 0.13 meV per atom in nine of ten, but about one magnetic run in fifty ended in another state."}, "notes": ["A learned potential took the relaxation's first steps, and DFT finished it. No distortion of lower symmetry was looked for, except any that an order of spins or orbitals brings, so the crystal may be unstable against one.", "The values with spin–orbit coupling rest on a further run, with no atom moved and the spins started along c. All the others leave it out.", "The hull is built from a list of measured and predicted phases of these elements, in the same method. Most of those were relaxed by a learned potential and then loosely by DFT, which in a few left the potential's cell as it was.", "The states at the Fermi level are averaged over about 0.1 eV.", "A label such as Ca1 counts that element's sites, in the structure's order.", "The formation energy is relative to fcc Ca and grey Sn.", "r²SCAN puts grey tin, the reference for Sn, about 0.1 eV per atom too far below white tin, the metal (against the real difference in Mehl et al., arXiv:2010.07168). So a metal's formation energy can be about 0.1 eV too high for each Sn atom, as our fit to measured intermetallics also finds, with a wide scatter. That changes its energy above the hull only where elemental Sn is a competing phase."], "caution": "Some of these results are doubtful; see the notes after them.", "structure": {"cell": {"a": 12.541, "c": 6.249}, "sites": [["Ca", "4b", 0, 0.5, 0.25], ["Ca", "16k", 0.0838, 0.2125, 0], ["Sn", "4a", 0, 0, 0.25], ["Sn", "8h", 0.1564, 0.6564, 0]], "relaxed_in": "r²SCAN", "before_relaxation": {"source": "a calculated one from the Alexandria database", "space_group": "I4/mcm", "cell": {"a": 12.519, "c": 6.354}, "sites": [["Ca", "4b", 0, 0.5, 0.25], ["Ca", "16k", 0.0824, 0.2119, 0], ["Sn", "4a", 0, 0, 0.25], ["Sn", "8h", 0.1575, 0.6575, 0]]}}, "values": {"formation_energy_eV_per_atom": -0.722, "energy_above_hull_meV_per_atom": 40, "cohesive_energy_eV_per_atom": 3.25, "band_gap_eV": 0.0, "states_at_fermi_level_per_eV_per_atom": 0.74, "unenhanced_sommerfeld_coefficient_mJ_per_K2_per_mol_of_atoms": 1.75, "density_g_per_cm3": 3.76, "volume_Å3_per_atom": 30.71, "magnetic_order": "ferromagnetic", "kind_of_order_is_decided_in_this_method": false, "net_moment_μB_per_formula_unit": 0.6, "formation_energy_with_spin_orbit_eV_per_atom": -0.725, "band_gap_with_spin_orbit_eV": 0.0, "states_at_fermi_level_with_spin_orbit_per_eV_per_atom": 0.86, "dimensions_of_bonding": 3, "is_polar": false, "nearest_neighbours_Å": {"Ca–Ca": 3.12, "Sn–Sn": 3.12, "Ca–Sn": 3.18}, "neighbours": {"Ca1": "10 Ca (2 at 3.12 and 8 at 4.07 Å) and 4 Sn at 3.18 Å", "Ca2": "6 Sn at 3.26 to 3.65 Å and 9 Ca at 3.61 to 4.07 Å", "Sn1": "2 Sn at 3.12 Å and 8 Ca at 3.26 Å", "Sn2": "10 Ca at 3.18 to 3.65 Å"}, "lowest_mixture_of_other_formulas": [{"formula": "Ca2Sn", "space_group": "Pnma", "share_of_atoms": 0.75, "formation_energy_eV_per_atom": -0.766, "structure_is_from": "the Materials Project"}, {"formula": "CaSn", "space_group": "Cmcm", "share_of_atoms": 0.25, "formation_energy_eV_per_atom": -0.75, "structure_is_from": "the Materials Project"}], "energy_above_that_mixture_meV_per_atom": 40}, "notes_on_the_results": {"notes": ["Another structure of this formula, one from the Materials Project in space group I4/mcm too but with its atoms arranged differently, lies 34 meV per atom below the crystal. That structure has a formation energy of −0.756 eV per atom and 32.0 Å³ per atom, and is listed with 16 atoms in its primitive cell. On its own mesh of k-points, that structure's gap is zero in r²SCAN.", "The magnetic order is undecided, since the lowest states are too close to rank with confidence. DFT often gives a metal weak moments that the real one lacks, so this one's may not be real."]}, "run_times": {"relaxation_and_ground_state": ["The learned potential PET-MAD, first guess at the structure, which DFT may not use (16 atoms): 13 s on 4 vCPUs (Intel Xeon).", "r²SCAN single point, 3 runs (16 atoms): from 28 s (160 k-points, light settings) to 47 s (24 k-points, spin-polarised) on 4 vCPUs (Intel Xeon), summing to 1.9 min.", "r²SCAN single point, 8 runs (spin-polarised): from 9 s to 2.5 min (both of those: 16 atoms, 160 k-points, light settings) on 16 vCPUs, summing to 5.1 min.", "r²SCAN relaxation (16 atoms, 81 k-points, spin-polarised, 4 steps): 13 s on 16 vCPUs (AMD EPYC).", "r²SCAN single point with band energies (16 atoms, 180 k-points, bands at 82 k-points, spin-polarised): 33 s on 16 vCPUs (AMD EPYC).", "r²SCAN single point with density of states (16 atoms, 45 k-points, 360-point k-mesh for the density of states, spin-polarised): 37 s on 16 vCPUs (Intel Xeon).", "r²SCAN+SOC single point with density of states (16 atoms, 45 k-points, 360-point k-mesh for the density of states): 71 s on 16 vCPUs (AMD EPYC).", "Together these used 2.2 vCPU-hours."]}}